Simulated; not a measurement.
{"formula": "RbCuThS3", "space_group": "Cmcm", "property": "effective masses", "method": {"name": "r²SCAN+rVV10 without spin–orbit coupling or phonons, as the bare bands' conductivity masses, averaged over each edge's carriers at 300 K", "program": "The DFT code and BoltzTraP2 26.3.1", "known_error": "We have no test on the bands of thorium, whose masses depend strongly on the functional."}, "notes": ["A carrier's mass is the harmonic mean over directions.", "The distance to the next band is the least at one k-point, among the states within 0.1 eV of the edge.", "In reality an actinide's 5f bands are much changed by spin–orbit coupling and by correlation, which are left out, so the figures for any edge that is made of them are only a rough guide.", "Coordinates of k are in the reciprocal axes of the conventional cell.", "The remaining notes are on the crystal's structure and ground state.", "r²SCAN+rVV10 puts Cu's and Ag's filled d levels too high, so such a compound's gap is typically 0.6 to 1.1 eV too narrow, and can close."], "caution": "Some of these results are doubtful; see the notes after them.", "structure": {"cell": {"a": 4.081, "b": 14.297, "c": 10.563}, "sites": [["Rb", "4c", 0, 0.2583, 0.25], ["Cu", "4c", 0, 0.5341, 0.25], ["Th", "4a", 0, 0, 0], ["S", "4c", 0, 0.9412, 0.25], ["S", "8f", 0, 0.3769, 0.5669]], "relaxed_in": "r²SCAN+rVV10", "starting_structure": "a calculated one from the Alexandria database"}, "values": {"electron_mass_mₑ": 1.1, "electron_masses_by_direction_mₑ": {"along a": 0.68, "along b": 1.3, "along c": 1.8}, "electron_density_of_states_mass_mₑ": 1.1, "effective_density_of_conduction_states_at_300_K_per_cm3": 2.9e+19, "conduction_bottom_at": "zone-boundary point k = (0, 1, 0)", "distance_to_the_next_conduction_band_eV": 0.21, "hole_mass_mₑ": 2.1, "hole_masses_by_direction_mₑ": {"along a": 0.95, "along c": 3.4, "along b": 17}, "hole_density_of_states_mass_mₑ": 3.9, "effective_density_of_valence_states_at_300_K_per_cm3": 2e+20, "valence_top_at": "Γ", "distance_to_the_next_valence_band_eV": 0.0}, "ground_state": {"method": "r²SCAN+rVV10", "program": "dft", "energy_above_hull_meV_per_atom": 0, "magnetic_order": "none"}, "notes_on_the_results": {"notes": ["HSE06 puts the valence top at zone-boundary point k = (0, 1, 0), so the holes' masses may differ from these."]}, "run_times": {"this_property": ["r²SCAN+rVV10 single point with band energies, 6 runs (12 atoms, 48 k-points): from 11 s (bands at 42 k-points) to 21 s (bands at 320 k-points) on 16 vCPUs, summing to 95 s.", "BoltzTraP2, band interpolation and Boltzmann transport (12 atoms, 8 bands, 498 irreducible k-points): 12 s on 4 vCPUs (AMD EPYC).", "Together these used 26 vCPU-minutes."]}}